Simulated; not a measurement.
{"formula": "Mg4IrAg2", "space_group": "R-3m", "property": "orbital make-up of the electronic states", "method": {"name": "r²SCAN, with Löwdin's projections of the states", "program": "our DFT code", "known_error": "In our tests on 61 crystals, our DFT code and VASP agreed within 0.05 eV on a centre and 1 point on a share nine times in ten, but another choice of orbitals often changes a share by 10 to 60% of itself, and typically moves a centre by 0.1 eV, or by 0.3 for an early metal's d and 0.7 for a metal's p."}, "notes": ["Our DFT code projects the states on free atoms' orbitals, made orthogonal by Löwdin's method, and our own script averages over energy, so counts and shares are approximate.", "A shell's centre is the mean energy of the middle 80% of its filled states, over all its element's atoms, and its marks are the means around their 10% and 90% points. Its count includes its share of the bonds, so a formally empty shell has one too.", "Energies are from the Fermi level, and states are counted down to −12 eV. A shell may have gaps between its marks, so its centre is a mean and needn't be a level. Weight in a distant band can pull a mark far out, and the centre too.", "Densities of states are of both spins, and are converged to about 5%, except beside narrow peaks and in dips. Those at the Fermi level are averaged over about 0.1 eV, so beside a steep edge they take in its tail.", "These states are calculated without spin–orbit coupling, which would split Ir 5d."], "caution": "Some of these results are doubtful; see the notes after them.", "structure": {"cell": {"a": 4.517, "c": 22.212}, "sites": [["Mg", "6c", 0, 0, 0.125], ["Mg", "6c", 0, 0, 0.3741], ["Ir", "3a", 0, 0, 0], ["Ag", "6c", 0, 0, 0.2528]], "relaxed_in": "r²SCAN", "starting_structure": "a calculated one from the Alexandria database"}, "values": {"filled_shells": {"Ir 5d": {"electrons_per_atom": 8.8, "centre_eV": -2.0, "lower_mark_eV": -3.7, "upper_mark_eV": -1.0}, "Ag 4d": {"electrons_per_atom": 9.9, "centre_eV": -5.38, "lower_mark_eV": -5.8, "upper_mark_eV": -4.7}}, "states_at_the_fermi_level_per_eV_per_atom": 0.42, "mean_states_per_eV_per_atom_in_ranges_from_the_fermi_level": {"−1.5 to 0 eV": 0.44, "−0.3 to 0 eV": 0.46, "0 to 0.3 eV": 0.4, "0 to 1.5 eV": 0.26}, "shares_at_the_fermi_level_percent": {"Ir 5d": 16, "Ag 4d": 2, "the rest": 82}, "states_at_the_fermi_level_per_eV_per_atom_of_its_element": {"Ir 5d": 0.47, "Ag 4d": 0.023}}, "ground_state": {"method": "r²SCAN", "program": "our DFT code", "energy_above_hull_meV_per_atom": 73, "magnetic_order": "none"}, "notes_on_the_results": {"notes": ["Within 1.5 eV of the Fermi level the density of states, per eV and atom and averaged over about 0.1 eV, is highest (1.20) at the lower end of that range. Within 1.5 eV of the Fermi level it is lowest (0.21) at +1.45 eV.", "The rest of the states lies in shells that aren't named, such as most elements' outer s, or in no orbital, as between the atoms. At the Fermi level it is so large that the named shells are a poor description. Most metals' empty p shells aren't projected on, so their neighbours' counts and shares take in part of that weight."]}, "run_times": {"this_property": ["Our DFT code, r²SCAN single point with density of states (7 atoms, 9×9×9 k-mesh, 17×17×17 k-mesh for the density of states): 18 s on 16 vCPUs (AMD EPYC)."]}}